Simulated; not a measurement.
{"formula": "Ti3Pt2Zn2", "space_group": "Cmmm", "property": "magnetic ground state among collinear orders", "method": {"name": "r²SCAN", "program": "dft", "known_error": "On metals with no moment on V to Ni or in an f shell in our tests, it told rightly whether a magnet has a net moment or is an antiferromagnet in 4 of 7, gave moments to 7 of 18 that have no magnetic order, and made weak magnets' moments several times too large. Its competing phases and elements may have used any of our builds. Put on one zero, their energies agreed within 0.13 meV per atom in nine of ten, but about one magnetic run in fifty ended in another state."}, "notes": ["The moments are spins alone, and a site's is that within a sphere whose radius is about 0.4 of its atom's shortest bond.", "A label such as Ti1 counts that element's sites, in the structure's order.", "The values with spin–orbit coupling rest on a further run, with no atom moved and the spins started along c. All the others leave it out.", "r²SCAN can give a metal moments that are too large, or that the real one lacks, and can choose the wrong order."], "caution": "Some of these results are doubtful; see the notes after them.", "values": {"magnetic_order": "antiferromagnetic", "kind_of_order_is_decided_in_this_method": true, "net_moment_μB_per_formula_unit": 0.0, "site_moments_μB": {"Ti1": [0.72, -0.72], "Ti2": [0.68, -0.68]}, "with_spin_orbit": {"sizes_of_spin_moments_μB": {"Ti": 0.68}}, "without_it_on_the_same_k_points": {"sizes_of_spin_moments_μB": {"Ti": 0.69}}, "list_of_orders": [{"order": "the ground state's order (spins opposed in none of the Ti1–Ti2 pairs at 2.73 Å, all of the Ti1–Ti1 pairs at 4.05 Å and half of the Ti2–Ti2 pairs at 4.32 Å)", "energy_meV_per_magnetic_atom": -10.8}, {"order": "parallel spins", "energy_meV_per_magnetic_atom": 0}, {"order": "spins opposed in none of the Ti1–Ti2 pairs at 2.73 Å, none of the Ti1–Ti1 pairs at 4.05 Å and all of the Ti2–Ti2 pairs at 4.32 Å", "energy_meV_per_magnetic_atom": 3.2}, {"order": "spins opposed in all of the Ti1–Ti2 pairs at 2.73 Å, none of the Ti1–Ti1 pairs at 4.05 Å and none of the Ti2–Ti2 pairs at 4.32 Å (0.4 to 0.7 μB on Ti)", "energy_meV_per_magnetic_atom": 28}]}, "structure": {"cell": {"a": 4.047, "b": 18.523, "c": 2.819}, "sites": [["Ti", "2a", 0, 0, 0], ["Ti", "4i", 0, 0.1473, 0], ["Pt", "4j", 0, 0.4241, 0.5], ["Zn", "4j", 0, 0.2841, 0.5]], "relaxed_in": "r²SCAN", "starting_structure": "a calculated one from the Alexandria database"}, "ground_state": {"method": "r²SCAN", "program": "dft", "energy_above_hull_meV_per_atom": 64}, "notes_on_the_results": {"notes": ["By their coarse meshes of k-points, the list's energies can be several meV off.", "Spins are parallel out to 3.92 Å, and opposed in all of the Ti1–Ti1 pairs at 4.05 Å and in all of the Ti2–Ti2 pairs at 4.05 Å.", "This is the lowest state found from 13 collinear starts. The list's distances and energies, per Ti, are from rougher runs with fewer k-points, on the structure relaxed from parallel spins. With the two compared states relaxed and with the full k-points, this state lies 10.5 meV per Ti below parallel spins. The list leaves out further states, from +15.8 up."]}}